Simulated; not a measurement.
{"material": "amorphous SiO₂/largely crystalline HfO₂ with an oxide layer of 75% Dy and 25% Tl", "family": "dipole layers between amorphous silica and largely crystalline hafnia", "design": {"dopant": "Tl", "codopant": "Dy", "share": 75}, "added_cations_1e14_per_cm2": {"Dy": 5.44, "Tl": 1.81}, "method": "Learned potentials made this structure. NEP89 quenched the two films, and PET-MAD relaxed them, and then, with every mass set to 25 u, melted the middle of the stack at 5000 K, held it at 3200 K for 4.5 ps, cooled it to 1400 K in 9 ps and then to 100 K, and relaxed it. r²SCAN in our DFT code at 500 eV (PAW, Γ point, dipole correction) then relaxed it for up to 12 steps, towards 0.12 eV/Å. Atoms tagged 0 stayed where the potentials put them, and those tagged 2 moved as one body. The undoped stacks' and crystalline oxides' values were calculated beforehand in our DFT code, with the same PAW files. A threshold shift is the vacuum step of a blank, which is the same stack with a layer of HfO₂, less this stack's. The learned potential is poor for open 4f shells, so it melted Y in place of Dy, and only the DFT relaxation tells the two apart. There Dy is trivalent, with its 4f electrons held in the core, so their levels are left out of the gap.", "check_against_measurements": "This method missed its check: for six elements, differences between mean shifts were 0.32 V off, where 0.25 was allowed and predicting no change gives 0.44. That supports a large change's direction, and not its size. The other quantities are unchecked. Measured with Dy alone, in other stacks: about −0.25 V from a 1 nm cap, of which an unknown share reached the interface (Van Elshocht et al., Journal of Vacuum Science and Technology B 27, 209, 2009). No measured shift was compared for Tl.", "limits": "There is no silicon channel, gate metal or fixed charge, and the layer was put at the interface by hand. The potentials have no explicit long-range electrostatics. PET-MAD's energies favour large dipoles more than r²SCAN's do, so it probably exaggerates differences between layers. The slab's free faces can set its gap. The melt's height is fixed by an assumed volume for each oxide, which the added thickness mostly repeats.", "note": "This is one small glass. Its step scatters from glass to glass by 0.6 to 1.2 V, depending on the layer, so only the mean of many is a prediction. A state's shares are as our DFT code divides it among the atoms, and another division would give other shares.", "caution": "Some of these results are doubtful; see the notes after them.", "zero_of_the_shifts": "The blank only adds HfO₂ to HfO₂, which should shift nothing, yet its vacuum step lies 0.26 ± 0.05 V from that of the stack with no layer, for an unknown cause. So the zero of these shifts is unsure by about that much, and those from the blank were mostly more negative than the measured ones.", "threshold_shift_of_all_cells_V": {"mean": -0.504, "standard_error": 0.078, "cells": 124, "mean_from_the_stack_with_no_layer": -0.222}, "r2SCAN": {"vacuum_step_hafnia_less_silica_eV": -0.933, "slab_gap_eV": 4.251, "highest_filled_state_shares": {"O": 0.71, "Si": 0.01, "Hf": 0.02, "Dy": 0.02, "Tl": 0.23}, "lowest_empty_state_shares": {"O": 0.4, "Si": 0.01, "Hf": 0.15, "Dy": 0.18, "Tl": 0.26}, "threshold_shift_V": -0.922, "largest_force_left_eV_per_angstrom": 0.095, "dopants": {"Dy": {"effective_coordination_number": 5.21, "oxygen_bond_angstrom": 2.267, "share_of_its_oxygens_on_Si": 0.68, "share_of_its_oxygens_on_Hf": 0.27}, "Tl": {"effective_coordination_number": 3.62, "oxygen_bond_angstrom": 2.602, "share_of_its_oxygens_on_Si": 0.62, "share_of_its_oxygens_on_Hf": 0.38}}, "Si_O_Si_bridges": 41, "oxygens_on_one_Si": 14, "O_O_bonds": 0}, "structure_from_the_learned_potentials": {"cell_angstrom": [10.5, 10.5, 29.0], "elements": "O O O O O O O O O O Si O O Si O Si O Si Si Si O O Si O Si Si O O O O O O O O O Si Si Si Si O O O O Si Si Si Si O O O O O O Si O Si Si Si O Si Si O O O Si O O O O O O O Hf O O Hf O O O Hf Hf O Hf O Hf Hf Hf Hf O Hf O O Hf O O O Hf Hf Hf O O O O O O O O O O O O Hf Hf O Hf Hf O O O Hf O O Hf O O O O O Hf O O O O O O Hf O O Hf O O O O Hf Dy O O O O Tl O O Dy O Dy Dy O O Dy O Tl Dy", "tags": "000000101001100110010111001110000001011111110011010100101011101010111111111211222211112211212122112222211112221211221211111121212122122122112222111111111111111111", "positions_angstrom": [[5.554, 1.892, 6.211], [6.562, 4.452, 5.703], [10.26, 9.547, 7.648], [0.335, 1.472, 8.767], [4.855, 10.169, 7.575], [3.696, 0.195, 5.235], [9.884, 3.156, 11.337], [0.95, 10.071, 5.322], [0.962, 8.561, 12.533], [6.982, 8.707, 7.676], [5.445, 3.518, 6.505], [5.759, 3.179, 14.626], [3.44, 8.858, 10.471], [2.313, 3.588, 6.139], [0.058, 5.784, 7.914], [3.463, 7.441, 9.639], [3.951, 6.271, 10.662], [0.138, 5.9, 6.299], [1.889, 1.726, 8.371], [10.135, 6.73, 16.511], [4.656, 7.613, 8.48], [1.998, 7.116, 9.084], [5.042, 4.593, 14.126], [7.925, 3.664, 9.637], [2.177, 0.62, 5.695], [10.296, 10.442, 8.977], [7.41, 3.635, 12.322], [2.056, 0.422, 12.01], [7.754, 1.47, 11.28], [8.821, 9.131, 5.618], [3.919, 3.954, 6.047], [5.776, 3.847, 8.095], [0.394, 7.495, 5.95], [2.238, 0.575, 7.303], [6.264, 9.827, 5.435], [4.715, 9.627, 11.143], [7.304, 8.705, 6.063], [3.057, 1.453, 11.298], [0.539, 6.371, 9.347], [9.735, 5.645, 12.25], [8.825, 10.416, 9.618], [6.421, 5.629, 10.165], [4.849, 9.349, 12.692], [2.425, 3.381, 13.624], [7.601, 5.665, 6.145], [6.919, 4.729, 8.899], [8.544, 0.024, 11.217], [7.168, 10.069, 17.636], [7.612, 5.646, 7.768], [0.913, 5.075, 10.292], [9.173, 5.46, 5.698], [9.961, 0.198, 12.018], [2.057, 3.175, 7.686], [10.387, 9.056, 6.106], [0.83, 9.752, 10.031], [5.102, 0.3, 6.091], [5.34, 5.907, 11.415], [5.566, 8.991, 8.441], [1.34, 4.269, 12.791], [0.846, 9.875, 11.652], [8.276, 3.066, 11.124], [7.103, 7.134, 5.608], [5.059, 4.695, 12.458], [1.957, 2.213, 5.272], [0.218, 4.53, 11.639], [1.336, 4.87, 5.789], [5.855, 9.416, 9.977], [6.11, 7.078, 12.164], [4.56, 0.802, 11.152], [9.85, 7.225, 9.975], [2.684, 1.836, 9.786], [7.734, 9.307, 11.814], [4.741, 8.48, 17.752], [5.84, 5.804, 14.812], [8.381, 1.84, 20.035], [1.403, 7.347, 22.233], [8.47, 7.097, 19.95], [8.306, 9.828, 19.942], [8.403, 5.981, 23.709], [10.153, 4.682, 23.338], [4.905, 2.098, 22.236], [4.905, 5.978, 23.705], [10.139, 0.333, 19.641], [6.758, 0.444, 14.126], [1.467, 8.358, 18.382], [10.169, 5.594, 19.687], [6.651, 9.931, 23.335], [6.656, 4.685, 23.336], [8.565, 7.12, 16.815], [6.585, 5.86, 19.59], [6.652, 8.458, 21.943], [1.437, 1.824, 20.103], [1.402, 2.096, 22.237], [1.461, 7.131, 20.084], [1.402, 8.787, 23.758], [8.401, 0.729, 23.712], [1.457, 3.111, 18.558], [8.215, 8.48, 18.362], [10.151, 9.932, 23.336], [3.154, 3.208, 21.951], [10.153, 3.208, 21.95], [8.4, 8.788, 23.755], [4.906, 3.538, 23.762], [5.146, 8.828, 15.872], [8.476, 7.575, 13.669], [4.937, 4.569, 19.95], [4.886, 1.837, 20.104], [4.9, 0.729, 23.708], [10.153, 8.458, 21.946], [3.153, 8.459, 21.946], [0.265, 6.609, 18.01], [8.402, 7.346, 22.23], [3.182, 0.436, 19.54], [3.131, 4.35, 18.119], [4.902, 7.346, 22.231], [3.154, 4.682, 23.338], [1.449, 9.813, 19.844], [1.404, 5.977, 23.706], [3.191, 1.886, 18.141], [6.661, 0.53, 19.586], [10.113, 9.272, 18.181], [1.805, 2.338, 14.638], [8.515, 3.086, 18.389], [1.429, 4.547, 19.986], [8.404, 3.539, 23.762], [6.487, 1.995, 18.125], [10.15, 5.929, 21.75], [2.952, 9.661, 17.821], [8.403, 2.096, 22.238], [4.846, 7.038, 20.148], [1.402, 3.536, 23.765], [3.146, 0.68, 21.751], [4.991, 9.864, 19.331], [3.153, 5.931, 21.751], [10.149, 0.68, 21.752], [3.192, 5.817, 19.635], [4.903, 8.786, 23.759], [6.65, 0.68, 21.751], [4.834, 3.231, 18.535], [6.552, 4.573, 17.879], [1.4, 0.728, 23.71], [6.655, 5.93, 21.748], [6.656, 3.209, 21.948], [3.152, 9.934, 23.336], [7.624, 5.109, 15.846], [3.208, 7.142, 18.037], [10.207, 1.695, 18.158], [8.234, 2.987, 16.343], [3.351, 2.601, 12.425], [2.99, 9.845, 14.798], [9.907, 5.514, 15.475], [0.622, 7.83, 15.859], [8.241, 7.155, 11.432], [3.435, 4.422, 14.385], [6.014, 1.966, 12.775], [6.973, 1.226, 16.065], [8.346, 4.597, 19.772], [10.223, 4.171, 18.146], [0.021, 7.058, 13.774], [6.433, 7.4, 18.228], [10.272, 1.364, 14.959], [6.478, 8.586, 13.9]]}, "structure_after_r2SCAN": {"cell_angstrom": [10.5, 10.5, 29.0], "elements": "O O O O O O O O O O Si O O Si O Si O Si Si Si O O Si O Si Si O O O O O O O O O Si Si Si Si O O O O Si Si Si Si O O O O O O Si O Si Si Si O Si Si O O O Si O O O O O O O Hf O O Hf O O O Hf Hf O Hf O Hf Hf Hf Hf O Hf O O Hf O O O Hf Hf Hf O O O O O O O O O O O O Hf Hf O Hf Hf O O O Hf O O Hf O O O O O Hf O O O O O O Hf O O Hf O O O O Hf Dy O O O O Tl O O Dy O Dy Dy O O Dy O Tl Dy", "tags": "000000101001100110010111001110000001011111110011010100101011101010111111111211222211112211212122112222211112221211221211111121212122122122112222111111111111111111", "positions_angstrom": [[5.554, 1.892, 6.211], [6.562, 4.452, 5.703], [10.26, 9.547, 7.648], [0.335, 1.472, 8.767], [4.855, 10.169, 7.575], [3.696, 0.195, 5.235], [9.953, 3.122, 11.273], [0.95, 10.071, 5.322], [1.093, 8.563, 12.362], [6.982, 8.707, 7.676], [5.445, 3.518, 6.505], [5.685, 3.18, 14.536], [3.479, 8.888, 10.472], [2.313, 3.588, 6.139], [0.058, 5.784, 7.914], [3.463, 7.466, 9.641], [3.933, 6.294, 10.671], [0.138, 5.9, 6.299], [1.889, 1.726, 8.371], [10.481, 7.44, 16.226], [4.656, 7.613, 8.48], [1.999, 7.161, 9.071], [5.097, 4.658, 14.077], [7.95, 3.685, 9.624], [2.177, 0.62, 5.695], [10.296, 10.442, 8.977], [7.486, 3.63, 12.302], [2.085, 0.49, 11.991], [7.792, 1.479, 11.213], [8.821, 9.131, 5.618], [3.919, 3.954, 6.047], [5.776, 3.847, 8.095], [0.394, 7.495, 5.95], [2.238, 0.575, 7.303], [6.264, 9.827, 5.435], [4.744, 9.695, 11.107], [7.304, 8.705, 6.063], [3.066, 1.525, 11.27], [0.547, 6.406, 9.33], [9.672, 5.586, 12.143], [8.837, 10.37, 9.624], [6.421, 5.649, 10.148], [4.94, 9.511, 12.665], [2.462, 3.514, 13.571], [7.601, 5.665, 6.145], [6.919, 4.729, 8.899], [8.589, 0.042, 11.22], [7.483, 10.788, 17.372], [7.612, 5.646, 7.768], [0.947, 5.102, 10.255], [9.173, 5.46, 5.698], [10.017, 0.213, 11.984], [2.057, 3.175, 7.686], [10.387, 9.056, 6.106], [0.892, 9.792, 9.98], [5.102, 0.3, 6.091], [5.347, 5.971, 11.396], [5.566, 8.991, 8.441], [1.339, 4.411, 12.769], [0.907, 9.924, 11.593], [8.335, 3.063, 11.091], [7.103, 7.134, 5.608], [5.15, 4.716, 12.405], [1.957, 2.213, 5.272], [0.227, 4.524, 11.568], [1.336, 4.87, 5.789], [5.891, 9.451, 9.963], [6.087, 7.174, 12.119], [4.561, 0.872, 11.076], [9.866, 7.252, 9.985], [2.684, 1.892, 9.766], [7.815, 9.319, 11.863], [5.077, 9.101, 17.679], [5.901, 5.841, 14.764], [8.755, 2.623, 19.701], [1.771, 8.139, 21.929], [8.879, 7.873, 19.661], [8.694, 10.597, 19.636], [8.77, 6.773, 23.405], [10.521, 5.474, 23.034], [5.273, 2.89, 21.932], [5.273, 6.77, 23.401], [10.492, 1.141, 19.33], [6.94, 0.69, 13.988], [1.818, 9.148, 18.219], [10.523, 6.363, 19.396], [7.019, 10.723, 23.031], [7.023, 5.477, 23.032], [8.926, 7.897, 16.48], [6.987, 6.59, 19.306], [7.019, 9.25, 21.639], [1.771, 2.614, 19.784], [1.77, 2.888, 21.934], [1.798, 7.886, 19.829], [1.769, 9.579, 23.454], [8.769, 1.521, 23.409], [1.815, 3.88, 18.235], [8.603, 9.24, 18.059], [10.519, 10.724, 23.032], [3.522, 4.0, 21.648], [10.521, 4.0, 21.646], [8.768, 9.58, 23.451], [5.274, 4.33, 23.459], [5.441, 9.166, 15.76], [8.497, 7.378, 13.686], [5.302, 5.353, 19.644], [5.254, 2.628, 19.809], [5.267, 1.521, 23.404], [10.521, 9.25, 21.642], [3.521, 9.251, 21.642], [0.604, 7.437, 17.726], [8.77, 8.138, 21.927], [3.555, 1.214, 19.268], [3.503, 5.099, 17.818], [5.27, 8.139, 21.928], [3.522, 5.474, 23.034], [1.787, 10.61, 19.626], [1.771, 6.769, 23.402], [3.561, 2.638, 17.854], [7.029, 1.28, 19.287], [10.51, 10.079, 17.848], [1.869, 2.497, 14.62], [8.824, 3.882, 18.049], [1.798, 5.316, 19.669], [8.772, 4.331, 23.459], [6.826, 2.72, 17.82], [10.518, 6.721, 21.447], [3.336, 10.382, 17.639], [8.771, 2.888, 21.934], [5.173, 7.853, 19.781], [1.77, 4.328, 23.462], [3.513, 1.472, 21.448], [5.358, 10.631, 19.133], [3.521, 6.723, 21.448], [10.516, 1.472, 21.449], [3.536, 6.535, 19.343], [5.27, 9.578, 23.455], [7.018, 1.472, 21.448], [5.208, 3.988, 18.236], [6.977, 5.293, 17.636], [1.768, 1.52, 23.406], [7.022, 6.722, 21.444], [7.023, 4.001, 21.645], [3.519, 10.726, 23.032], [7.965, 5.881, 15.486], [3.472, 7.855, 17.779], [10.566, 2.448, 17.788], [8.489, 3.72, 15.995], [3.337, 2.708, 12.357], [3.05, 9.951, 14.68], [10.291, 6.03, 15.444], [0.883, 8.366, 15.292], [8.212, 7.142, 11.431], [3.469, 4.585, 14.283], [5.998, 2.044, 12.645], [7.222, 1.905, 15.755], [8.708, 5.362, 19.506], [10.563, 4.928, 17.894], [0.236, 7.002, 13.517], [6.87, 8.123, 17.989], [10.381, 1.631, 15.171], [6.625, 8.92, 13.857]]}, "notes_on_the_results": {"known_limit": "Where our DFT code holds a lanthanide's 4f shell in the core, it uses pslibrary's PAW files with an added f projector. That projector was set by agreement with VASP, so a repeat in VASP isn't wholly independent. "}, "run_times": ["melt and quench of 2 cells with the learned potential PET-MAD, 64 runs (162 atoms): 2,609 to 7,715 s each on 4 vCPUs (AMD EPYC, Intel Xeon).", "r²SCAN relaxation in our DFT code, 124 runs (162 atoms): 99 to 851 s each on 16 vCPUs (AMD EPYC, Intel Xeon).", "HSE06 single point in our DFT code, 4 runs (162 atoms): 441 to 795 s each on 16 vCPUs (AMD EPYC, Intel Xeon)."]}